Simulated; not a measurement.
{"formula": "KAsF6", "space_group": "R-3", "property": "Raman spectrum", "method": {"name": "harmonic modes at Γ, from force constants, Born charges and Raman tensors by perturbation theory in r²SCAN, with Placzek's formula for a powder's areas at 532 nm and 300 K, off resonance", "program": "The DFT code, with our own scripts for the modes, their symmetries and their areas", "known_error": "In our tests on 40 insulators, half of 110 measured Raman lines were met within 1.4%, and nine in ten within 7%; the line of largest area was the one that is measured strongest in 8 of 10 crystals (whose spectra we took from memory), and no efficiency was set against a measured one."}, "notes": ["Strongest means of largest area. Widths aren't calculated, and a narrow line may stand taller.", "Only a few kinds of bond are examined in naming a mode's motion, so it may also stretch others.", "The remaining notes are on the crystal's structure and ground state.", "The gap of a halide in r²SCAN is typically 25 to 35% too narrow, by our tests."], "values": {"lines_allowed_by_symmetry": 6, "strongest_line_cm-1": 671, "strongest_line_percent_of_area": 67, "strongest_line_efficiency_1e-9_per_cm_per_sr": 56, "total_efficiency_1e-9_per_cm_per_sr": 83, "lines": [{"frequency_cm-1": 66, "symmetry": "Ag", "area_percent_of_strongest": "<1", "kinetic_energy_and_motion": "F 100%; turns AsF₆ groups"}, {"frequency_cm-1": 92, "symmetry": "Eg", "area_percent_of_strongest": 1, "kinetic_energy_and_motion": "F 100%; turns AsF₆ groups"}, {"frequency_cm-1": 361, "symmetry": "Ag", "area_percent_of_strongest": 11, "kinetic_energy_and_motion": "F 100%; bends AsF₆ groups"}, {"frequency_cm-1": 366, "symmetry": "Eg", "area_percent_of_strongest": 19, "kinetic_energy_and_motion": "F 100%; bends AsF₆ groups"}, {"frequency_cm-1": 564, "symmetry": "Eg", "area_percent_of_strongest": 17, "kinetic_energy_and_motion": "F 100%; stretches As–F antisymmetrically"}, {"frequency_cm-1": 671, "symmetry": "Ag", "area_percent_of_strongest": 100, "kinetic_energy_and_motion": "F 100%; stretches As–F symmetrically"}], "optical_modes_by_where_symmetry_allows_them": {"Raman": "3Ag + 3Eg", "infrared": "4Au + 4Eu"}, "mean_electronic_permittivity": 1.97}, "structure": {"cell": {"a": 7.303, "c": 7.17}, "sites": [["K", "3a", 0, 0, 0], ["As", "3b", 0, 0, 0.5], ["F", "18f", 0.0682, 0.2181, 0.6421]], "relaxed_in": "r²SCAN", "starting_structure": "a measured one from the Crystallography Open Database"}, "measured": ["The measured highest infrared-active phonon that isn't an LO mode is 703 cm⁻¹, by infrared absorption, on a powder in a KBr pellet (Lawless, NASA CR-72640, 1970).", "A measured frequency includes anharmonicity, which a harmonic one leaves out, and a mode that the measurement doesn't see can lie higher."], "ground_state": {"method": "r²SCAN", "program": "dft", "energy_above_hull_meV_per_atom": 0, "magnetic_order": "none"}, "notes_on_the_results": {"notes": ["In the vibration at 671 cm⁻¹, with the largest move of an atom taken as 0.1 Å, the first-order changes of length include +0.10 Å for As–F (1.74 Å long) and −0.08 to −0.01 Å for K–F (2.86 to 2.93 Å long, and changing most at 2.86).", "A separate calculation of its harmonic spectrum, by frozen waves, found no imaginary mode at its own wavevectors."]}, "run_times": {"this_property": ["r²SCAN DFPT Γ-point phonons, permittivity and Born charges with their ground state (8 atoms, 100 k-points, further k-points of its own for the field's response): 12 s on 16 vCPUs (Intel Xeon).", "r²SCAN DFPT Raman tensors and χ⁽²⁾ with their ground state (8 atoms, 4×4×4 k-mesh, further k-points of its own for the field's response): 13 s on 16 vCPUs (Intel Xeon).", "Together these used 6.7 vCPU-minutes."]}}